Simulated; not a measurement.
{"formula": "Mg3Au3Zn2", "space_group": "Immm", "property": "orbital make-up of the electronic states", "method": {"name": "r²SCAN, with Löwdin's projections of the states", "program": "our DFT code", "known_error": "In our tests on 61 crystals, our DFT code and VASP agreed within 0.05 eV on a centre and 1 point on a share nine times in ten, but another choice of orbitals often changes a share by 10 to 60% of itself, and typically moves a centre by 0.1 eV, or by 0.3 for an early metal's d and 0.7 for a metal's p."}, "notes": ["Our DFT code projects the states on free atoms' orbitals, made orthogonal by Löwdin's method, and our own script averages over energy, so counts and shares are approximate.", "A shell's centre is the mean energy of the middle 80% of its filled states, over all its element's atoms, and its marks are the means around their 10% and 90% points. Its count includes its share of the bonds, so a formally empty shell has one too.", "In our tests against measurement (in arXiv:1505.05245 and arXiv:2007.11150), r²SCAN put the d states of Zn and Cd 1.6 to 3.2 eV too high.", "Energies are from the Fermi level, and states are counted down to −12 eV, or −17 for Zn 3d. A shell may have gaps between its marks, so its centre is a mean and needn't be a level. Weight in a distant band can pull a mark far out, and the centre too.", "Densities of states are of both spins, and are converged to about 5%, except beside narrow peaks and in dips. Those at the Fermi level are averaged over about 0.1 eV, so beside a steep edge they take in its tail.", "These states are calculated without spin–orbit coupling, which would split Au 5d."], "caution": "Some of these results are doubtful; see the notes after them.", "values": {"filled_shells": {"Au 5d": {"electrons_per_atom": 9.8, "centre_eV": -5.21, "lower_mark_eV": -6.3, "upper_mark_eV": -4.1}, "Zn 3d": {"electrons_per_atom": 10.0, "centre_eV": -7.88, "lower_mark_eV": -8.2, "upper_mark_eV": -7.2}}, "states_at_the_fermi_level_per_eV_per_atom": 0.28, "mean_states_per_eV_per_atom_in_ranges_from_the_fermi_level": {"−1.5 to 0 eV": 0.28, "−0.3 to 0 eV": 0.27, "0 to 0.3 eV": 0.27, "0 to 1.5 eV": 0.26}, "shares_at_the_fermi_level_percent": {"Au 5d": 7, "the rest": 92}, "states_at_the_fermi_level_per_eV_per_atom_of_its_element": {"Au 5d": 0.054, "Zn 3d": 0.005}}, "structure": {"cell": {"a": 3.548, "b": 4.33, "c": 17.553}, "sites": [["Mg", "2a", 0, 0, 0], ["Mg", "4j", 0.5, 0, 0.3763], ["Au", "2c", 0.5, 0.5, 0], ["Au", "4j", 0.5, 0, 0.1373], ["Zn", "4i", 0, 0, 0.2493]], "relaxed_in": "r²SCAN", "starting_structure": "a calculated one from the Alexandria database"}, "ground_state": {"method": "r²SCAN", "program": "our DFT code", "energy_above_hull_meV_per_atom": 47, "magnetic_order": "none"}, "notes_on_the_results": {"notes": ["Within 1.5 eV of the Fermi level the density of states, per eV and atom and averaged over about 0.1 eV, is highest (0.31) at −1.25 eV. Within 1.5 eV of the Fermi level it is lowest (0.23) at +0.95 eV.", "The rest of the states lies in shells that aren't named, such as most elements' outer s, or in no orbital, as between the atoms. At the Fermi level it is so large that the named shells are a poor description. Most metals' empty p shells aren't projected on, so their neighbours' counts and shares take in part of that weight."]}, "run_times": {"this_property": ["Our DFT code, r²SCAN single point with density of states (8 atoms, 10×10×10 k-mesh, 19×19×19 k-mesh for the density of states): 41 s on 16 vCPUs (AMD EPYC)."]}}